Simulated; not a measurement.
{"material": "amorphous SiO₂/largely crystalline HfO₂ with an oxide layer of 50% Yb and 50% Zr, at 3.6×10¹⁴ cations/cm²", "family": "thinner and thicker dipole layers between amorphous silica and largely crystalline hafnia", "design": {"dopant": "Zr", "codopant": "Yb", "share": 50, "cations": 4}, "added_cations_1e14_per_cm2": {"Yb": 1.81, "Zr": 1.81}, "method": "Learned potentials made this structure. NEP89 quenched the two films, and PET-MAD relaxed them, and then, with every mass set to 25 u, melted the middle of the stack at 5000 K, held it at 3200 K for 4.5 ps, cooled it to 1400 K in 9 ps and then to 100 K, and relaxed it. r²SCAN in VASP at 420 eV (PAW, Γ point, dipole correction) then relaxed it for up to 12 steps, towards 0.12 eV/Å. Atoms tagged 0 stayed where the potentials put them, and those tagged 2 moved as one body. A threshold shift is the vacuum step of a blank, which is the same stack with a layer of HfO₂, less this stack's. The learned potential is poor for open 4f shells, so it melted Lu in place of Yb, and only the DFT relaxation tells the two apart. There Yb is trivalent, with its 4f electrons held in the core, so their levels are left out of the gap. Our DFT code has no PAW file of Eu, Gd or Yb with 4f in the core, so VASP calculated these cells. The undoped ones are our DFT code's. The blank's layer has as many cations as this one. What HSE06 adds to the blank is taken from a blank with eight. No cell was tested for whether bonds still join the silica to the hafnia.", "check_against_measurements": "At this dose the method failed its check. With La, Al and Y, mean shifts from the blank were 0.165 V off, where predicting no shift gives 0.166, though the three came out in the measured order. From the stack with no layer, which wasn't the check's zero, they were 0.05 V off. The measured values were interpolated or scaled from other doses, and the other elements and quantities are unchecked at this one. No measured shift was compared for Yb. No measured shift was compared for Zr.", "limits": "There is no silicon channel, gate metal or fixed charge, and the layer was put at the interface by hand. The potentials have no explicit long-range electrostatics. PET-MAD's energies favour large dipoles more than r²SCAN's do, so it probably exaggerates differences between layers. The slab's free faces can set its gap. The melt's height is fixed by an assumed volume for each oxide, which the added thickness mostly repeats.", "note": "This is one small glass. Its step scatters from glass to glass by 0.6 to 1.2 V, depending on the layer, so only the mean of many is a prediction. A state's shares are of its weight inside VASP's PAW spheres, and another division would give other shares.", "zero_of_the_shifts": "The blank only adds HfO₂ to HfO₂, which should shift nothing, yet its vacuum step lies 0.21 ± 0.05 V from that of the stack with no layer, for an unknown cause. So the zero of these shifts is unsure by about that much, and those from the blank were mostly more negative than the measured ones. This layer's mean shift is negative from the blank and positive from the stack with no layer, so the calculation doesn't show which way it moves a threshold.", "threshold_shift_of_all_cells_V": {"mean": -0.121, "standard_error": 0.069, "cells": 128, "mean_from_the_stack_with_no_layer": 0.092}, "r2SCAN": {"vacuum_step_hafnia_less_silica_eV": -0.83, "slab_gap_eV": 3.961, "highest_filled_state_shares": {"O": 0.84, "Si": 0.0, "Hf": 0.12, "Yb": 0.04, "Zr": 0.0}, "lowest_empty_state_shares": {"O": 0.09, "Si": 0.01, "Hf": 0.17, "Yb": 0.0, "Zr": 0.73}, "threshold_shift_V": 0.316, "largest_force_left_eV_per_angstrom": 0.091, "dopants": {"Yb": {"effective_coordination_number": 5.22, "oxygen_bond_angstrom": 2.232, "share_of_its_oxygens_on_Si": 0.22, "share_of_its_oxygens_on_Hf": 1.0}, "Zr": {"effective_coordination_number": 4.72, "oxygen_bond_angstrom": 2.067, "share_of_its_oxygens_on_Si": 0.3, "share_of_its_oxygens_on_Hf": 0.8}}, "Si_O_Si_bridges": 42, "oxygens_on_one_Si": 12, "O_O_bonds": 0}, "structure_from_the_learned_potentials": {"cell_angstrom": [10.5, 10.5, 28.0], "elements": "O O O Si O O Si O O Si Si Si O O Si Si O Si O Si O Si Si Si O O Si O Si O O O Si Si O O Si O O Si O O Si O O O O O O O O O O Si O Si Si O O Si O O O O O O O O Si O O O O Hf Hf O O O O O O O O Hf Hf O O Hf O O O Hf O O O O Hf Hf O O O O Hf O Hf O O O Hf O Hf Hf O O O O O Hf Hf Hf O O O Hf Hf O O Hf O Hf O O O Hf O Hf O O O O Hf O Hf O Yb O O Zr O O O O Zr O Yb", "tags": "01101111001111000100001000001101110101111011110100001100111001111000101021211221222121121211111111222211122221221211122112212211122222112112221111111111111", "positions_angstrom": [[9.99, 1.163, 5.561], [6.474, 1.296, 11.069], [6.586, 8.379, 13.007], [6.334, 0.602, 7.35], [10.388, 8.381, 9.521], [0.66, 0.828, 12.282], [9.45, 2.607, 14.299], [1.447, 6.479, 13.538], [8.33, 4.993, 8.053], [7.31, 4.896, 9.317], [10.412, 1.562, 9.39], [4.165, 8.97, 9.83], [7.746, 9.536, 10.934], [0.438, 2.705, 10.395], [10.016, 8.405, 7.941], [2.273, 7.023, 7.171], [2.165, 5.665, 6.272], [7.851, 4.904, 11.609], [5.89, 4.426, 8.637], [10.462, 2.546, 6.35], [2.137, 4.033, 8.342], [7.879, 7.685, 6.127], [3.262, 3.759, 12.092], [8.198, 4.75, 6.436], [9.816, 9.944, 7.44], [5.176, 10.099, 6.798], [4.969, 8.501, 7.02], [7.59, 0.715, 6.332], [6.748, 3.948, 14.284], [7.98, 3.817, 10.371], [8.616, 7.689, 7.565], [8.338, 10.182, 13.53], [0.529, 2.396, 11.972], [7.977, 9.042, 12.44], [2.608, 6.528, 8.696], [7.9, 2.819, 14.637], [9.007, 10.452, 6.115], [9.679, 2.895, 12.733], [3.282, 4.613, 10.694], [7.54, 0.448, 10.162], [10.159, 5.24, 18.386], [3.49, 7.952, 6.576], [5.036, 8.757, 12.667], [7.166, 6.019, 10.51], [8.928, 1.179, 9.905], [4.142, 2.361, 11.795], [8.546, 9.016, 5.364], [10.308, 3.479, 15.335], [6.987, 0.029, 8.715], [0.841, 7.789, 7.22], [8.214, 6.169, 5.593], [1.482, 3.083, 5.989], [4.591, 8.219, 11.221], [4.908, 1.003, 11.385], [6.249, 7.796, 6.282], [5.566, 3.624, 7.238], [2.225, 5.175, 9.553], [9.172, 5.54, 12.237], [0.873, 0.275, 9.621], [2.477, 4.132, 6.757], [10.492, 2.224, 7.932], [3.656, 4.601, 13.448], [4.425, 0.08, 10.122], [2.579, 8.912, 9.572], [1.067, 8.769, 11.719], [5.664, 2.043, 7.55], [4.088, 3.887, 6.61], [4.992, 8.235, 8.609], [1.119, 9.279, 10.172], [6.736, 4.058, 6.189], [0.97, 5.69, 10.453], [9.41, 3.754, 6.006], [3.76, 0.401, 20.623], [0.862, 1.997, 16.174], [2.347, 5.658, 21.108], [1.77, 3.275, 12.478], [2.54, 7.489, 16.341], [8.968, 2.159, 22.587], [8.97, 9.155, 22.588], [5.624, 10.422, 15.405], [1.232, 0.408, 20.822], [6.483, 3.909, 20.823], [0.91, 9.159, 22.634], [3.275, 7.345, 18.331], [10.264, 0.407, 22.214], [2.628, 1.79, 14.877], [7.826, 7.402, 16.789], [2.348, 9.158, 21.108], [5.52, 2.995, 14.78], [8.969, 5.659, 22.59], [2.761, 9.187, 18.956], [8.603, 3.89, 18.488], [1.959, 3.709, 16.675], [2.309, 2.203, 19.004], [7.664, 5.736, 18.916], [6.825, 4.297, 12.699], [1.321, 4.003, 18.512], [9.138, 0.482, 18.457], [9.012, 7.402, 20.63], [3.718, 9.156, 22.581], [9.012, 0.403, 20.631], [0.91, 2.159, 22.635], [0.252, 6.701, 11.993], [2.929, 10.276, 16.674], [3.724, 3.453, 15.546], [6.484, 0.41, 20.822], [3.759, 3.905, 20.624], [1.231, 3.908, 20.82], [5.012, 7.408, 22.209], [4.165, 5.392, 15.915], [7.6, 9.159, 21.115], [2.346, 2.159, 21.107], [8.358, 9.169, 18.928], [6.158, 2.158, 22.636], [2.401, 5.653, 18.966], [4.233, 2.266, 17.038], [10.158, 1.151, 14.695], [5.011, 0.407, 22.208], [10.264, 3.907, 22.214], [0.064, 9.84, 13.48], [1.825, 9.587, 14.462], [1.233, 7.407, 20.821], [6.485, 7.409, 20.824], [3.678, 0.018, 14.877], [5.012, 3.908, 22.208], [6.158, 5.657, 22.636], [4.166, 8.218, 13.921], [1.083, 9.061, 16.462], [5.1, 7.029, 17.883], [7.598, 2.159, 21.114], [3.717, 2.156, 22.578], [3.719, 5.659, 22.579], [0.912, 5.657, 22.634], [10.264, 7.407, 22.213], [8.11, 0.446, 16.77], [9.079, 7.302, 18.462], [3.761, 7.404, 20.623], [0.38, 0.29, 17.33], [10.231, 2.642, 17.971], [9.009, 3.906, 20.631], [7.599, 5.659, 21.116], [6.158, 9.16, 22.635], [3.652, 0.621, 18.442], [9.944, 8.966, 15.311], [7.702, 9.351, 15.532], [7.872, 2.031, 18.991], [9.333, 8.173, 12.577], [3.134, 6.552, 14.591], [7.035, 3.882, 17.235], [6.79, 5.37, 15.033], [0.321, 7.942, 17.892], [4.722, 10.421, 12.687], [6.446, 5.873, 16.962], [5.507, 0.414, 18.279], [6.293, 1.683, 16.789]]}, "structure_after_r2SCAN": {"cell_angstrom": [10.5, 10.5, 28.0], "elements": "O O O Si O O Si O O Si Si Si O O Si Si O Si O Si O Si Si Si O O Si O Si O O O Si Si O O Si O O Si O O Si O O O O O O O O O O Si O Si Si O O Si O O O O O O O O Si O O O O Hf Hf O O O O O O O O Hf Hf O O Hf O O O Hf O O O O Hf Hf O O O O Hf O Hf O O O Hf O Hf Hf O O O O O Hf Hf Hf O O O Hf Hf O O Hf O Hf O O O Hf O Hf O O O O Hf O Hf O Yb O O Zr O O O O Zr O Yb", "tags": "01101111001111000100001000001101110101111011110100001100111001111000101021211221222121121211111111222211122221221211122112212211122222112112221111111111111", "positions_angstrom": [[9.99, 1.163, 5.561], [6.543, 1.281, 11.047], [6.693, 8.405, 12.982], [6.334, 0.602, 7.35], [10.405, 8.382, 9.515], [0.785, 0.819, 12.229], [9.604, 2.62, 14.246], [1.553, 6.501, 13.538], [8.33, 4.993, 8.053], [7.31, 4.896, 9.317], [10.465, 1.548, 9.377], [4.199, 8.976, 9.838], [7.848, 9.524, 10.905], [0.532, 2.693, 10.354], [10.016, 8.405, 7.941], [2.273, 7.023, 7.171], [2.165, 5.665, 6.272], [7.931, 4.884, 11.58], [5.89, 4.426, 8.637], [10.462, 2.546, 6.35], [2.137, 4.033, 8.342], [7.879, 7.685, 6.127], [3.351, 3.764, 12.069], [8.198, 4.75, 6.436], [9.816, 9.944, 7.44], [5.176, 10.099, 6.798], [4.969, 8.501, 7.02], [7.59, 0.715, 6.332], [6.908, 3.962, 14.253], [8.019, 3.805, 10.331], [8.616, 7.689, 7.565], [8.486, 10.199, 13.474], [0.636, 2.388, 11.928], [8.096, 9.038, 12.413], [2.608, 6.528, 8.696], [8.064, 2.845, 14.623], [9.007, 10.452, 6.115], [9.771, 2.873, 12.668], [3.352, 4.614, 10.667], [7.603, 0.433, 10.142], [10.33, 5.305, 18.273], [3.49, 7.952, 6.576], [5.141, 8.765, 12.652], [7.205, 6.009, 10.517], [8.982, 1.174, 9.888], [4.225, 2.366, 11.779], [8.546, 9.016, 5.364], [10.508, 3.516, 15.223], [6.987, 0.029, 8.715], [0.841, 7.789, 7.22], [8.214, 6.169, 5.593], [1.482, 3.083, 5.989], [4.673, 8.224, 11.212], [4.978, 1.008, 11.363], [6.249, 7.796, 6.282], [5.566, 3.624, 7.238], [2.259, 5.168, 9.557], [9.256, 5.51, 12.206], [0.92, 0.254, 9.58], [2.477, 4.132, 6.757], [10.492, 2.224, 7.932], [3.758, 4.589, 13.428], [4.458, 0.089, 10.11], [2.617, 8.896, 9.591], [1.114, 8.752, 11.709], [5.664, 2.043, 7.55], [4.088, 3.887, 6.61], [4.992, 8.235, 8.609], [1.15, 9.266, 10.162], [6.736, 4.058, 6.189], [1.027, 5.683, 10.482], [9.41, 3.754, 6.006], [3.97, 0.467, 20.49], [1.051, 2.052, 16.093], [2.557, 5.723, 20.974], [1.858, 3.282, 12.445], [2.706, 7.534, 16.301], [9.178, 2.225, 22.454], [9.18, 9.221, 22.455], [5.774, 10.479, 15.314], [1.442, 0.474, 20.689], [6.693, 3.975, 20.69], [1.12, 9.224, 22.501], [3.479, 7.407, 18.273], [10.474, 0.473, 22.081], [2.794, 1.839, 14.816], [7.985, 7.451, 16.691], [2.558, 9.223, 20.975], [5.684, 3.024, 14.767], [9.179, 5.725, 22.456], [2.92, 9.244, 18.847], [8.793, 3.948, 18.369], [2.135, 3.78, 16.581], [2.476, 2.269, 18.887], [7.847, 5.79, 18.803], [6.913, 4.256, 12.661], [1.492, 4.075, 18.412], [9.321, 0.543, 18.342], [9.221, 7.468, 20.497], [3.928, 9.221, 22.448], [9.222, 0.469, 20.498], [1.119, 2.224, 22.502], [0.328, 6.681, 12.026], [3.096, 10.317, 16.598], [3.886, 3.49, 15.489], [6.694, 0.476, 20.689], [3.968, 3.971, 20.491], [1.44, 3.973, 20.686], [5.221, 7.473, 22.076], [4.375, 5.424, 15.855], [7.81, 9.224, 20.982], [2.556, 2.224, 20.974], [8.545, 9.233, 18.811], [6.367, 2.224, 22.503], [2.594, 5.707, 18.849], [4.387, 2.286, 16.961], [10.321, 1.175, 14.647], [5.221, 0.472, 22.075], [10.474, 3.973, 22.08], [0.208, 9.854, 13.457], [1.979, 9.643, 14.404], [1.443, 7.473, 20.688], [6.695, 7.475, 20.691], [3.838, 0.071, 14.821], [5.221, 3.973, 22.075], [6.368, 5.723, 22.503], [4.286, 8.223, 13.906], [1.259, 9.108, 16.407], [5.287, 7.116, 17.784], [7.808, 2.225, 20.981], [3.926, 2.222, 22.445], [3.928, 5.725, 22.446], [1.121, 5.722, 22.501], [10.474, 7.473, 22.08], [8.282, 0.503, 16.679], [9.24, 7.361, 18.349], [3.97, 7.469, 20.49], [0.561, 0.347, 17.238], [10.417, 2.71, 17.856], [9.219, 3.972, 20.498], [7.809, 5.724, 20.983], [6.368, 9.226, 22.502], [3.831, 0.674, 18.338], [10.104, 9.016, 15.272], [7.861, 9.384, 15.488], [8.07, 2.095, 18.874], [9.415, 8.132, 12.586], [3.255, 6.571, 14.583], [7.205, 3.93, 17.153], [6.99, 5.409, 14.95], [0.473, 7.994, 17.801], [4.816, 10.423, 12.658], [6.608, 5.917, 16.87], [5.672, 0.417, 18.162], [6.468, 1.731, 16.719]]}, "run_times": ["melt and quench of 2 cells with the learned potential PET-MAD, 64 runs (155 atoms): 2,494 to 3,785 s each on 4 vCPUs (AMD EPYC, Intel Xeon).", "r²SCAN relaxation in VASP, 128 runs (155 atoms): 905 to 5,719 s each on 16 vCPUs (AMD EPYC, Intel Xeon).", "HSE06 single point in VASP, 4 runs (155 atoms): 1,157 to 1,692 s each on 16 vCPUs (AMD EPYC, Intel Xeon)."]}